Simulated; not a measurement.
{"formula": "Mn3O4", "space_group": "I4_1/amd", "property": "the optical frequencies, with the atoms that move in each", "method": {"name": "lattice dynamics at Γ, starting from the crystal as relaxed in optB86b-vdW", "program": "VASP 6.6.1", "run_in": "optB86b-vdW", "as_run": ["VASP calculated the vibrations at Γ from displacements in optB86b-vdW, for the relaxed crystal, in its magnetic order and averaged over that order's domains."], "in_general": "The harmonic frequencies at the zone centre of the primitive cell are calculated in the ground state's own method and magnetic order, for a metal or an insulator. They leave out the longitudinal shift, anharmonicity and the rest of the zone, so they can't show that a crystal is stable. Against 15 or more crystals' measurements, r²SCAN's and HSE06's highest frequency was typically 2 or 3% off, more if soft. Our DFT code gives the force constants, or VASP the forces on displaced atoms, from which our own scripts take them. The scripts impose the crystal's symmetry and the acoustic sum rule, and find the modes."}, "notes": ["VASP calculated the vibrations at Γ from displacements in optB86b-vdW, for the relaxed crystal, in its magnetic order and averaged over that order's domains."], "values": {"lowest_optical_vibration_at_Γ_in_cm⁻¹": 113, "highest_vibration_at_Γ_without_the_longitudinal_shift_in_cm⁻¹": 593}, "structure": {"origin_choice": 2, "cell": {"a": 5.73, "c": 9.374}, "sites": [["Mn", "4a", 0, 0.75, 0.125], ["Mn", "8d", 0, 0, 0.5], ["O", "16h", 0, 0.0247, 0.2563]], "relaxed_in": "optB86b-vdW", "starting_structure": "a measured one from the Crystallography Open Database"}, "notes_on_the_results": {"notes": ["Optical vibrations at Γ in cm⁻¹, each with the element that has the largest share of its kinetic energy: 113 (×2, 82% Mn), 146 (×2, 92% Mn), 152 (×2, 80% Mn), 160 (74% Mn), 169 (94% Mn), 179 (97% Mn), 203 (81% Mn), 219 (×2, 54% O), 245 (88% Mn), 253 (67% O), 271 (×2, 86% O), 280 (100% O), 329 (51% Mn), 335 (77% O), 351 (×2, 53% O), 361 (82% Mn), 368 (100% O), 385 (100% O), 410 (62% O), 442 (81% O), 468 (×2, 94% O), 470 (×2, 67% O), 489 (88% O), 530 (×2, 100% O), 562 (×2, 73% O), 562 (80% O), 572 (97% O), 584 (100% O), 593 (85% O). In a polar crystal these are the transverse frequencies.", "Each element's frequency in cm⁻¹, if one of its atoms moved in every primitive cell, all in step, with the other atoms held, as a root mean square over sites and directions: Mn 263 and O 425. The root mean square of all the frequencies at Γ, with the three acoustic ones as zero, is 364 cm⁻¹."]}, "run_times": {"this_calculation": ["VASP, optB86b-vdW forces in one displaced cell for Γ phonons, 22 runs (14 atoms, 245 k-points, spin-polarised): 7.5 to 17 min each on 16 vCPUs, summing to 4.4 h."]}}